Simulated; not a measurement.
{"material": "amorphous SiO₂/largely crystalline HfO₂ with an oxide layer of 50% Dy and 50% Zr, at 3.6×10¹⁴ cations/cm²", "family": "thinner and thicker dipole layers between amorphous silica and largely crystalline hafnia", "design": {"dopant": "Dy", "codopant": "Zr", "share": 50, "cations": 4}, "added_cations_1e14_per_cm2": {"Dy": 1.81, "Zr": 1.81}, "method": "Learned potentials made this structure. NEP89 quenched the two films, and PET-MAD relaxed them, and then, with every mass set to 25 u, melted the middle of the stack at 5000 K, held it at 3200 K for 4.5 ps, cooled it to 1400 K in 9 ps and then to 100 K, and relaxed it. r²SCAN in our DFT code at 500 eV (PAW, Γ point, dipole correction) then relaxed it for up to 12 steps, towards 0.12 eV/Å. Atoms tagged 0 stayed where the potentials put them, and those tagged 2 moved as one body. The undoped stacks' and crystalline oxides' values were calculated beforehand in our DFT code, with the same PAW files. A threshold shift is the vacuum step of a blank, which is the same stack with a layer of HfO₂, less this stack's. The learned potential is poor for open 4f shells, so it melted Y in place of Dy, and only the DFT relaxation tells the two apart. There Dy is trivalent, with its 4f electrons held in the core, so their levels are left out of the gap. The blank's layer has as many cations as this one. What HSE06 adds to the blank is taken from a blank with eight. No cell was tested for whether bonds still join the silica to the hafnia.", "check_against_measurements": "At this dose the method failed its check. With La, Al and Y, mean shifts from the blank were 0.165 V off, where predicting no shift gives 0.166, though the three came out in the measured order. From the stack with no layer, which wasn't the check's zero, they were 0.05 V off. The measured values were interpolated or scaled from other doses, and the other elements and quantities are unchecked at this one. Measured with Dy alone, in other stacks: about −0.25 V from a 1 nm cap, of which an unknown share reached the interface (Van Elshocht et al., Journal of Vacuum Science and Technology B 27, 209, 2009). No measured shift was compared for Zr.", "limits": "There is no silicon channel, gate metal or fixed charge, and the layer was put at the interface by hand. The potentials have no explicit long-range electrostatics. PET-MAD's energies favour large dipoles more than r²SCAN's do, so it probably exaggerates differences between layers. The slab's free faces can set its gap. The melt's height is fixed by an assumed volume for each oxide, which the added thickness mostly repeats.", "note": "This is one small glass. Its step scatters from glass to glass by 0.6 to 1.2 V, depending on the layer, so only the mean of many is a prediction. A state's shares are as our DFT code divides it among the atoms, and another division would give other shares.", "caution": "Some of these results are doubtful; see the notes after them.", "zero_of_the_shifts": "The blank only adds HfO₂ to HfO₂, which should shift nothing, yet its vacuum step lies 0.21 ± 0.05 V from that of the stack with no layer, for an unknown cause. So the zero of these shifts is unsure by about that much, and those from the blank were mostly more negative than the measured ones. This layer's mean shift is negative from the blank and positive from the stack with no layer, so the calculation doesn't show which way it moves a threshold.", "threshold_shift_of_all_cells_V": {"mean": -0.064, "standard_error": 0.065, "cells": 128, "mean_from_the_stack_with_no_layer": 0.15}, "r2SCAN": {"vacuum_step_hafnia_less_silica_eV": -1.881, "slab_gap_eV": 4.356, "highest_filled_state_shares": {"Si": 0.0, "O": 0.95, "Hf": 0.05, "Zr": 0.0, "Dy": 0.0}, "lowest_empty_state_shares": {"Si": 0.0, "O": 0.4, "Hf": 0.57, "Zr": 0.02, "Dy": 0.01}, "threshold_shift_V": -0.526, "largest_force_left_eV_per_angstrom": 0.059, "dopants": {"Dy": {"effective_coordination_number": 4.84, "oxygen_bond_angstrom": 2.219, "share_of_its_oxygens_on_Si": 0.4, "share_of_its_oxygens_on_Hf": 0.7}, "Zr": {"effective_coordination_number": 5.31, "oxygen_bond_angstrom": 2.071, "share_of_its_oxygens_on_Si": 0.4, "share_of_its_oxygens_on_Hf": 0.6}}, "Si_O_Si_bridges": 43, "oxygens_on_one_Si": 10, "O_O_bonds": 0}, "structure_from_the_learned_potentials": {"cell_angstrom": [10.5, 10.5, 28.0], "elements": "Si O O O O O Si O O O O O Si Si O Si O O O Si O O O Si O Si Si Si O O Si Si O Si Si Si O O O Si Si O Si O O Si O O O O O Si O Si O O O O Si O Si O Si O O O O O O O O O O O O O O O Hf Hf O O O O O Hf Hf Hf Hf O O O O O O O Hf O Hf Hf O Hf O Hf Hf O O O O O Hf O O O O O O Hf O O O Hf O O Hf Hf O Hf O O Hf O Hf Hf O Hf O O O O O O Hf Hf O O Zr Zr O O Dy Dy O O O", "tags": "11011111001111111000010010000111011000100000100000101010101000101110011111122212122121211121221121222221222111211212211212111112221221221112221111111111111", "positions_angstrom": [[9.505, 2.678, 11.568], [2.759, 6.573, 13.135], [5.498, 1.942, 7.823], [5.443, 7.635, 11.729], [8.163, 2.218, 12.351], [3.564, 7.892, 9.944], [2.496, 6.771, 9.471], [6.036, 1.979, 18.545], [8.62, 5.064, 6.724], [3.021, 6.167, 8.03], [0.214, 2.538, 12.607], [9.243, 4.164, 11.033], [4.926, 8.541, 10.517], [6.744, 1.816, 13.005], [4.53, 5.071, 11.888], [9.473, 7.459, 12.837], [7.081, 5.532, 11.664], [2.45, 4.68, 5.82], [6.457, 4.384, 8.052], [3.416, 8.642, 6.284], [3.221, 0.674, 7.463], [8.249, 5.854, 9.263], [1.993, 8.897, 7.08], [6.089, 3.212, 7.001], [8.254, 8.545, 12.735], [8.752, 9.887, 7.346], [2.376, 6.126, 6.515], [6.188, 8.374, 7.835], [5.011, 3.895, 5.998], [3.798, 1.664, 9.951], [2.927, 5.34, 12.129], [4.339, 1.056, 11.379], [9.232, 0.253, 6.046], [8.479, 5.559, 10.825], [8.041, 9.714, 13.825], [0.744, 7.982, 7.607], [3.233, 3.182, 7.816], [9.786, 8.64, 7.518], [1.086, 7.52, 9.136], [7.53, 5.58, 7.839], [8.826, 3.444, 6.625], [0.48, 1.343, 7.663], [0.002, 1.269, 6.104], [3.533, 9.895, 5.254], [2.303, 5.659, 10.647], [3.462, 3.5, 6.217], [7.404, 2.807, 6.153], [4.726, 8.61, 7.218], [8.807, 0.345, 8.665], [3.287, 2.171, 5.31], [5.643, 6.299, 13.846], [3.953, 1.818, 8.365], [0.428, 4.218, 14.587], [2.821, 0.724, 5.857], [2.414, 3.965, 12.865], [9.991, 2.781, 5.697], [5.658, 1.922, 11.813], [9.069, 2.975, 8.167], [5.704, 6.14, 12.233], [6.768, 6.92, 7.417], [9.789, 1.638, 8.724], [0.836, 6.633, 6.677], [1.226, 3.18, 13.671], [7.237, 9.408, 7.171], [4.752, 10.033, 11.021], [10.049, 1.825, 10.296], [0.409, 8.146, 13.08], [3.229, 7.18, 5.603], [1.272, 0.677, 5.343], [9.447, 6.695, 11.421], [9.187, 6.457, 14.093], [6.11, 8.524, 9.42], [1.344, 6.654, 15.643], [9.027, 5.391, 19.141], [6.571, 6.236, 16.078], [10.08, 5.45, 22.697], [2.023, 5.456, 22.736], [7.592, 3.708, 20.928], [10.055, 3.524, 18.405], [0.875, 0.201, 22.317], [4.898, 0.872, 16.446], [10.118, 3.7, 20.74], [2.025, 8.95, 22.736], [3.559, 1.901, 19.016], [4.825, 5.462, 22.678], [4.759, 0.402, 18.493], [3.456, 8.955, 21.202], [7.508, 5.48, 17.645], [2.51, 5.899, 17.321], [5.94, 5.297, 18.853], [4.827, 1.961, 22.68], [9.82, 9.815, 16.823], [10.117, 7.202, 20.74], [4.866, 7.207, 20.719], [3.361, 1.037, 12.633], [0.725, 5.053, 17.74], [8.708, 5.458, 21.224], [7.081, 7.402, 18.466], [8.708, 1.958, 21.224], [0.876, 7.203, 22.318], [7.594, 7.21, 20.928], [6.116, 0.21, 22.311], [4.825, 8.959, 22.676], [10.462, 0.741, 15.525], [0.877, 3.702, 22.319], [2.337, 0.202, 20.918], [4.865, 3.705, 20.723], [8.994, 4.238, 16.817], [9.186, 8.857, 19.063], [3.51, 5.554, 19.051], [6.118, 3.709, 22.311], [8.649, 1.654, 15.895], [4.009, 9.025, 19.071], [7.265, 5.46, 22.741], [0.302, 1.75, 17.638], [2.34, 3.705, 20.921], [10.081, 8.958, 22.696], [7.868, 8.748, 17.175], [6.25, 2.609, 14.381], [2.027, 1.951, 22.736], [5.725, 8.841, 17.102], [6.118, 7.21, 22.308], [6.382, 3.73, 16.898], [1.611, 1.988, 14.721], [5.062, 7.332, 18.56], [10.079, 5.599, 15.605], [8.755, 2.133, 19.143], [3.457, 1.954, 21.204], [7.268, 1.961, 22.746], [7.59, 0.211, 20.93], [4.809, 3.659, 18.494], [7.265, 8.961, 22.742], [3.456, 5.457, 21.204], [9.531, 0.375, 18.539], [2.337, 7.205, 20.917], [8.708, 8.96, 21.222], [7.548, 0.121, 17.828], [1.597, 7.48, 18.249], [4.109, 6.958, 16.633], [4.864, 0.208, 20.723], [10.085, 1.952, 22.692], [10.116, 0.198, 20.737], [10.291, 7.098, 18.685], [6.834, 1.768, 16.556], [3.93, 8.866, 14.424], [1.586, 9.898, 15.158], [5.449, 7.903, 15.286], [1.942, 8.033, 14.299], [9.149, 6.987, 16.976], [6.837, 0.242, 13.458], [3.373, 0.566, 14.698], [5.306, 4.549, 15.192], [7.394, 8.928, 15.148], [3.742, 4.204, 16.772], [9.445, 10.43, 14.053]]}, "structure_after_r2SCAN": {"cell_angstrom": [10.5, 10.5, 28.0], "elements": "Si O O O O O Si O O O O O Si Si O Si O O O Si O O O Si O Si Si Si O O Si Si O Si Si Si O O O Si Si O Si O O Si O O O O O Si O Si O O O O Si O Si O Si O O O O O O O O O O O O O O O Hf Hf O O O O O Hf Hf Hf Hf O O O O O O O Hf O Hf Hf O Hf O Hf Hf O O O O O Hf O O O O O O Hf O O O Hf O O Hf Hf O Hf O O Hf O Hf Hf O Hf O O O O O O Hf Hf O O Zr Zr O O Dy Dy O O O", "tags": "11011111001111111000010010000111011000100000100000101010101000101110011111122212122121211121221121222221222111211212211212111112221221221112221111111111111", "positions_angstrom": [[9.698, 2.759, 11.528], [3.001, 6.621, 13.028], [5.498, 1.942, 7.823], [5.625, 7.72, 11.714], [8.357, 2.356, 12.338], [3.631, 7.867, 9.987], [2.531, 6.791, 9.464], [6.333, 2.128, 18.453], [8.62, 5.064, 6.724], [3.021, 6.167, 8.03], [0.446, 2.625, 12.527], [9.462, 4.239, 10.967], [4.984, 8.572, 10.517], [6.933, 1.871, 12.904], [4.732, 5.167, 11.68], [9.775, 7.587, 12.65], [7.308, 5.608, 11.667], [2.45, 4.68, 5.82], [6.457, 4.384, 8.052], [3.416, 8.642, 6.284], [3.221, 0.674, 7.463], [8.301, 5.873, 9.228], [1.993, 8.897, 7.08], [6.089, 3.212, 7.001], [8.544, 8.663, 12.561], [8.752, 9.887, 7.346], [2.376, 6.126, 6.515], [6.188, 8.374, 7.835], [5.011, 3.895, 5.998], [3.853, 1.697, 9.956], [3.139, 5.381, 12.025], [4.482, 1.112, 11.347], [9.232, 0.253, 6.046], [8.668, 5.617, 10.765], [8.305, 9.796, 13.677], [0.744, 7.982, 7.607], [3.233, 3.182, 7.816], [9.786, 8.64, 7.518], [1.125, 7.549, 9.139], [7.53, 5.58, 7.839], [8.826, 3.444, 6.625], [0.48, 1.343, 7.663], [0.002, 1.269, 6.104], [3.533, 9.895, 5.254], [2.364, 5.649, 10.614], [3.462, 3.5, 6.217], [7.404, 2.807, 6.153], [4.726, 8.61, 7.218], [8.807, 0.345, 8.665], [3.287, 2.171, 5.31], [5.801, 6.323, 13.756], [3.953, 1.818, 8.365], [0.708, 4.34, 14.461], [2.821, 0.724, 5.857], [2.705, 4.001, 12.792], [9.991, 2.781, 5.697], [5.864, 1.927, 11.692], [9.069, 2.975, 8.167], [5.892, 6.204, 12.144], [6.768, 6.92, 7.417], [9.789, 1.638, 8.724], [0.836, 6.633, 6.677], [1.484, 3.26, 13.575], [7.237, 9.408, 7.171], [4.766, 10.055, 11.021], [10.124, 1.825, 10.278], [0.715, 8.293, 12.836], [3.229, 7.18, 5.603], [1.272, 0.677, 5.343], [9.671, 6.765, 11.274], [9.531, 6.624, 13.948], [6.146, 8.57, 9.407], [1.645, 6.804, 15.499], [9.343, 5.542, 19.006], [6.861, 6.34, 15.937], [10.41, 5.62, 22.569], [2.352, 5.626, 22.608], [7.92, 3.878, 20.8], [10.364, 3.668, 18.238], [1.204, 0.371, 22.189], [5.187, 0.992, 16.365], [10.447, 3.87, 20.612], [2.354, 9.12, 22.608], [3.856, 2.078, 18.9], [5.154, 5.632, 22.55], [5.052, 0.568, 18.399], [3.785, 9.125, 21.074], [7.81, 5.624, 17.509], [2.803, 6.068, 17.191], [6.25, 5.451, 18.727], [5.156, 2.132, 22.552], [10.081, 9.945, 16.697], [10.446, 7.372, 20.612], [5.195, 7.377, 20.591], [3.575, 1.171, 12.647], [1.036, 5.188, 17.585], [9.038, 5.628, 21.096], [7.391, 7.54, 18.341], [9.037, 2.128, 21.096], [1.205, 7.373, 22.19], [7.923, 7.38, 20.8], [6.445, 0.38, 22.184], [5.154, 9.129, 22.548], [10.724, 0.839, 15.381], [1.206, 3.872, 22.191], [2.666, 0.372, 20.79], [5.194, 3.875, 20.595], [9.294, 4.385, 16.674], [9.481, 9.013, 18.934], [3.819, 5.723, 18.919], [6.447, 3.879, 22.183], [8.928, 1.766, 15.804], [4.334, 9.178, 18.948], [7.594, 5.63, 22.613], [0.594, 1.878, 17.5], [2.669, 3.875, 20.793], [10.41, 9.128, 22.568], [8.158, 8.88, 17.03], [6.436, 2.653, 14.282], [2.356, 2.121, 22.608], [6.033, 8.943, 16.936], [6.447, 7.38, 22.18], [6.685, 3.854, 16.796], [1.862, 2.093, 14.652], [5.372, 7.476, 18.426], [10.391, 5.752, 15.465], [9.059, 2.302, 19.004], [3.786, 2.125, 21.076], [7.597, 2.131, 22.618], [7.919, 0.381, 20.802], [5.11, 3.822, 18.377], [7.594, 9.131, 22.614], [3.785, 5.627, 21.076], [9.802, 0.53, 18.398], [2.666, 7.375, 20.789], [9.037, 9.131, 21.094], [7.812, 0.25, 17.712], [1.889, 7.627, 18.122], [4.408, 7.095, 16.509], [5.193, 0.378, 20.595], [10.414, 2.122, 22.564], [10.445, 0.368, 20.609], [10.581, 7.258, 18.556], [7.114, 1.887, 16.465], [4.187, 8.977, 14.318], [1.828, 9.984, 15.042], [5.724, 7.992, 15.142], [2.214, 8.154, 14.11], [9.448, 7.134, 16.838], [7.073, 0.301, 13.341], [3.632, 0.657, 14.68], [5.577, 4.607, 15.097], [7.691, 8.994, 14.996], [4.033, 4.344, 16.659], [9.689, 10.545, 13.92]]}, "notes_on_the_results": {"known_limit": "Where our DFT code holds a lanthanide's 4f shell in the core, it uses pslibrary's PAW files with an added f projector. That projector was set by agreement with VASP, so a repeat in VASP isn't wholly independent. "}, "run_times": ["melt and quench of 2 cells with the learned potential PET-MAD, 64 runs (155 atoms): 1,913 to 5,503 s each on 4 vCPUs (AMD EPYC, Intel Xeon).", "r²SCAN relaxation in our DFT code, 128 runs (155 atoms): 96 to 713 s each on 16 vCPUs (AMD EPYC, Intel Xeon).", "HSE06 single point in our DFT code, 4 runs (155 atoms): 552 to 812 s each on 16 vCPUs (AMD EPYC)."]}